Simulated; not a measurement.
{"formula": "Ba3WN3", "space_group": "P6_3/m", "property": "relaxed structure and formation energy", "method": {"name": "r²SCAN+rVV10", "program": "dft"}, "notes": ["A learned potential took the relaxation's first steps, and DFT finished it. No distortion of lower symmetry was looked for, except any that an order of spins or orbitals brings, so the crystal may be unstable against one.", "The values with spin–orbit coupling rest on a further run, with no atom moved. All the others leave it out.", "The hull is built from a list of measured and predicted phases of these elements, in the same method. Most of those were relaxed by a learned potential and then loosely by DFT, which in a few left the potential's cell as it was.", "In our tests the cohesive energies of 22 transition metals missed by 0.4 eV per atom on average, and a compound carries its elements' errors in proportion.", "The formation energy is relative to bcc Ba, bcc W and N₂ molecules.", "Our list of phases has no other structure of this formula, so none was compared.", "The relaxed crystal is itself among the listed phases, one from the Materials Project."], "caution": "Some of these results are doubtful; see the notes after them.", "values": {"formation_energy_eV_per_atom": -0.985, "energy_above_hull_meV_per_atom": 31, "cohesive_energy_eV_per_atom": 5.19, "band_gap_eV": 0.0, "states_at_fermi_level_per_eV_per_atom": 0.14, "unenhanced_sommerfeld_coefficient_mJ_per_K2_per_mol_of_atoms": 0.32, "density_g_per_cm3": 6.28, "volume_Å3_per_atom": 24.08, "magnetic_order": "none", "formation_energy_with_spin_orbit_eV_per_atom": -0.98, "band_gap_with_spin_orbit_eV": 0.0, "states_at_fermi_level_with_spin_orbit_per_eV_per_atom": 0.14, "dimensions_of_bonding": 3, "is_polar": false, "nearest_neighbours_Å": {"W–N": 1.85, "Ba–N": 2.86}, "neighbours": {"Ba": "5 N at 2.86 to 3.08 Å", "W": "3 N at 1.85 Å [WN₃ trigonal plane]", "N": "1 W at 1.85 Å and 5 Ba at 2.86 to 3.08 Å"}, "shortest_distances_of_other_pairs_Å": {"Ba–W": 3.48, "Ba–Ba": 3.86}, "lowest_mixture_of_other_formulas": [{"formula": "Ba3WN4", "space_group": "Pbca", "share_of_atoms": 0.857, "formation_energy_eV_per_atom": -1.186, "structure_is_from": "the Materials Project"}, {"formula": "Ba", "share_of_atoms": 0.107}, {"formula": "W", "share_of_atoms": 0.036}], "energy_above_that_mixture_meV_per_atom": 31}, "structure": {"cell": {"a": 8.338, "c": 5.598}, "sites": [["Ba", "6h", 0.356, 0.0947, 0.25], ["W", "2c", "1/3", "2/3", 0.25], ["N", "6h", 0.1229, 0.6882, 0.25]], "relaxed_in": "r²SCAN+rVV10", "before_relaxation": {"source": "a calculated one from the Materials Project", "space_group": "P6_3/m", "cell": {"a": 8.465, "c": 5.684}, "sites": [["Ba", "6h", 0.358, 0.0936, 0.25], ["W", "2c", "1/3", "2/3", 0.25], ["N", "6h", 0.125, 0.6898, 0.25]]}}, "notes_on_the_results": {"notes": ["The states at the Fermi level are averaged over about 0.1 eV. Its bands overlap so little that this average may be what gives it most of them, so they and the Sommerfeld coefficient are only rough.", "Through its 5 N, Ba shares edges with 6 Ba and 1 W, and corners with 8 Ba (Ba–N–Ba 83 to 176°) and 3 W. Through its 3 N, W shares edges with 3 Ba, and corners with 9 Ba.", "No lower state came from starting with parallel spins. The first, coarse run had moments, which died in the relaxation.", "It has no gap, as the valence and conduction bands overlap, by at least 0.12 eV.", "With spin–orbit coupling it has no gap, as the valence and conduction bands overlap by at least 0.11 eV. Without it there is none, as they overlap by at least 0.12 eV. The two overlaps come from different k-points, so a change in them needn't all be the coupling's.", "Its bands, in r²SCAN+rVV10, touch or overlap only slightly, and that functional can close a real gap."], "on_the_method": {"known_error": "On compounds with a large volume per atom in our tests, it missed measured formation enthalpies by 0.06 eV per atom and volumes by 1.7% on average. Its competing phases and elements may have used any of our builds. Put on one zero, their energies agreed within 0.13 meV per atom in nine of ten, but about one magnetic run in fifty ended in another state."}}, "run_times": {"relaxation_and_ground_state": ["The learned potential PET-MAD, first guess at the structure, which DFT may not use (14 atoms): 12 s on 4 vCPUs (AMD EPYC).", "r²SCAN+rVV10 single point, 2 runs (14 atoms): 13 s (36 k-points, spin-polarised) and 14 s (175 k-points, light settings) on 4 vCPUs (AMD EPYC).", "r²SCAN+rVV10 single point, 4 runs (14 atoms): from 7 s (175 k-points, spin-polarised, light settings) to 10 s (288 k-points) on 16 vCPUs (AMD EPYC), summing to 35 s.", "r²SCAN+rVV10 relaxation (14 atoms, 175 k-points, spin-polarised, 5 steps): 18 s on 16 vCPUs (AMD EPYC).", "r²SCAN+rVV10 single point with band energies, 3 runs (14 atoms, 96 k-points): from 7 s (bands at 19 k-points) to 19 s (bands at 264 k-points) on 16 vCPUs (AMD EPYC), summing to 36 s.", "r²SCAN+rVV10 single point with density of states (14 atoms, 96 k-points, 768-point k-mesh for the density of states): 11 s on 16 vCPUs (AMD EPYC).", "r²SCAN+rVV10+SOC single point with density of states (14 atoms, 96 k-points, 768-point k-mesh for the density of states): 31 s on 16 vCPUs (AMD EPYC).", "r²SCAN+rVV10+SOC single point with band energies (14 atoms, 96 k-points, bands at 9 k-points): 17 s on 16 vCPUs (AMD EPYC).", "Together these used 42 vCPU-minutes."]}}